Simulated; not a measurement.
{"formula": "FePd6Zn5", "space_group": "C2/m", "property": "relaxed structure and formation energy", "method": {"name": "r²SCAN", "program": "dft", "known_error": "On magnetic metals in our tests, it missed measured formation enthalpies by 0.08 eV per atom and volumes by 2% on average. Its competing phases and elements may have used any of our builds. Put on one zero, their energies agreed within 0.13 meV per atom in nine of ten, but about one magnetic run in fifty ended in another state."}, "notes": ["A learned potential took the relaxation's first steps, and DFT finished it. No distortion of lower symmetry was looked for, except any that an order of spins or orbitals brings, so the crystal may be unstable against one.", "The hull is built from a list of measured and predicted phases of these elements, in the same method. Most of those were relaxed by a learned potential and then loosely by DFT, which in a few left the potential's cell as it was.", "In our tests the cohesive energies of 22 transition metals missed by 0.4 eV per atom on average, and a compound carries its elements' errors in proportion.", "The states at the Fermi level are averaged over about 0.1 eV.", "A label such as Pd1 counts that element's sites, in the structure's order.", "The formation energy is relative to ferromagnetic bcc Fe, fcc Pd (ferromagnetic in r²SCAN, unlike the real metal; the moments lower that metal by about 10 meV per Pd atom) and hcp Zn.", "Our list of phases has no other structure of this formula, so none was compared.", "r²SCAN puts the magnetic metals Cr, Fe and Co too low in energy beside many of their compounds, so one that has been made can seem unstable, most of all where that element is among its competing phases. In our tests, the formation energies of CoSb, Co₂P, Zr₂Co, HfCo₂, FeGe, FeSi and Cr₃Si lay about 0.1 to 0.2 eV per atom above measured ones, but those of Pt's alloys with Cr or Fe (CrPt₃, FePt, FePt₃ and Fe₃Pt) lay about as far below.", "r²SCAN can give a metal moments that are too large, or that the real one lacks, and can choose the wrong order."], "values": {"formation_energy_eV_per_atom": -0.504, "energy_above_hull_meV_per_atom": 14, "cohesive_energy_eV_per_atom": 3.56, "band_gap_eV": 0.0, "states_at_fermi_level_per_eV_per_atom": 0.27, "unenhanced_sommerfeld_coefficient_mJ_per_K2_per_mol_of_atoms": 0.63, "density_g_per_cm3": 10.14, "volume_Å3_per_atom": 13.93, "magnetic_order": "antiferromagnetic", "kind_of_order_is_decided_in_this_method": true, "net_moment_μB_per_formula_unit": 0.0, "dimensions_of_bonding": 3, "is_polar": false, "nearest_neighbours_Å": {"Pd–Zn": 2.62, "Fe–Pd": 2.64}, "neighbours": {"Fe": "8 Pd at 2.64 Å and 4 Zn (2 at 2.87 and 2 at 2.88 Å) [cuboctahedron]", "Pd1": "6 Zn (2 at 2.62 and 4 at 2.64 Å), 2 Fe at 2.64 Å and 4 Pd (1 at 2.87, 1 at 2.88 and 2 at 2.89 Å) [cuboctahedron]", "Pd2": "7 Zn (6 at 2.64 and 1 at 2.66 Å), 1 Fe at 2.64 Å and 4 Pd (1 at 2.87, 2 at 2.88 and 1 at 2.89 Å) [cuboctahedron]", "Zn1": "8 Pd at 2.64 Å, 2 Fe at 2.88 Å and 2 Zn at 2.89 Å [cuboctahedron]", "Zn2": "8 Pd (2 at 2.62, 4 at 2.64 and 2 at 2.66 Å), 1 Fe at 2.87 Å and 3 Zn (2 at 2.88 and 1 at 2.89 Å) [cuboctahedron]", "Zn3": "8 Pd at 2.64 Å and 4 Zn (2 at 2.88 and 2 at 2.89 Å) [cuboctahedron]"}, "lowest_mixture_of_other_formulas": [{"formula": "PdZn", "space_group": "P4/mmm", "share_of_atoms": 0.667, "formation_energy_eV_per_atom": -0.596, "structure_is_from": "the Materials Project"}, {"formula": "Pd5Zn3", "space_group": "Pbam", "share_of_atoms": 0.222, "formation_energy_eV_per_atom": -0.512, "structure_is_by_analogy": true}, {"formula": "Fe3Pd", "space_group": "P4/nmm", "share_of_atoms": 0.111, "formation_energy_eV_per_atom": -0.07, "structure_is_from": "our own calculations"}], "energy_above_that_mixture_meV_per_atom": 14}, "structure": {"cell": {"a": 13.353, "b": 5.757, "c": 4.424, "beta": 100.55}, "sites": [["Fe", "2a", 0, 0, 0], ["Pd", "4h", 0, 0.2496, 0.5], ["Pd", "8j", 0.1669, 0.2501, 0.1654], ["Zn", "2b", 0, 0.5, 0], ["Zn", "4i", 0.1647, 0, 0.6645], ["Zn", "4i", 0.333, 0, 0.3349]], "relaxed_in": "r²SCAN", "before_relaxation": {"source": "a calculated one from the Alexandria database", "space_group": "C2/m", "cell": {"a": 13.477, "b": 5.813, "c": 4.48, "beta": 100.25}, "sites": [["Fe", "2a", 0, 0, 0], ["Pd", "4h", 0, 0.2497, 0.5], ["Pd", "8j", 0.1664, 0.2499, 0.164], ["Zn", "2b", 0, 0.5, 0], ["Zn", "4i", 0.1648, 0, 0.6645], ["Zn", "4i", 0.3328, 0, 0.3357]]}}, "run_times": {"relaxation_and_ground_state": ["The learned potential PET-OMat, first guess at the structure, which DFT may not use (12 atoms): 11 s on 4 vCPUs (AMD EPYC).", "r²SCAN single point (12 atoms, 60 k-points, spin-polarised): 17 s on 4 vCPUs (AMD EPYC).", "r²SCAN single point, 14 runs: from 9 s (12 atoms, 324 k-points, light settings) to 79 s (24 atoms, 288 k-points, spin-polarised) on 16 vCPUs (AMD EPYC), summing to 7.4 min.", "r²SCAN relaxation, 4 runs (spin-polarised): from 25 s (12 atoms, 224 k-points, 5 steps) to 2.4 min (24 atoms, 288 k-points, 4 steps) on 16 vCPUs (AMD EPYC), summing to 4.2 min.", "r²SCAN single point with band energies, 2 runs (24 atoms, 288 k-points, bands at 200 k-points, spin-polarised): 1.9 to 2.5 min each on 16 vCPUs (AMD EPYC).", "Together these used 4.3 vCPU-hours."]}}